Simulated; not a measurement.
{"material": "amorphous SiO₂/largely crystalline HfO₂ with an oxide layer of 75% Dy and 25% Gd", "family": "dipole layers between amorphous silica and largely crystalline hafnia", "design": {"dopant": "Gd", "codopant": "Dy", "share": 75}, "added_cations_1e14_per_cm2": {"Dy": 5.44, "Gd": 1.81}, "method": "Learned potentials made this structure. NEP89 quenched the two films, and PET-MAD relaxed them, and then, with every mass set to 25 u, melted the middle of the stack at 5000 K, held it at 3200 K for 4.5 ps, cooled it to 1400 K in 9 ps and then to 100 K, and relaxed it. r²SCAN in VASP at 420 eV (PAW, Γ point, dipole correction) then relaxed it for up to 12 steps, towards 0.12 eV/Å. Atoms tagged 0 stayed where the potentials put them, and those tagged 2 moved as one body. A threshold shift is the vacuum step of a blank, which is the same stack with a layer of HfO₂, less this stack's. The learned potential is poor for open 4f shells, so it melted Y in place of Dy, and only the DFT relaxation tells the two apart. There Dy is trivalent, with its 4f electrons held in the core, so their levels are left out of the gap. The learned potential is poor for open 4f shells, so it melted Y in place of Gd, and only the DFT relaxation tells the two apart. There Gd is trivalent, with its 4f electrons held in the core, so their levels are left out of the gap. Our DFT code has no PAW file of Eu, Gd or Yb with 4f in the core, so VASP calculated these cells. The undoped ones are our DFT code's.", "check_against_measurements": "This method missed its check: for six elements, differences between mean shifts were 0.32 V off, where 0.25 was allowed and predicting no change gives 0.44. That supports a large change's direction, and not its size. The other quantities are unchecked. Measured with Dy alone, in other stacks: about −0.25 V from a 1 nm cap, of which an unknown share reached the interface (Van Elshocht et al., Journal of Vacuum Science and Technology B 27, 209, 2009). Measured with Gd alone, in other stacks: about −0.35 V from a cap of unknown dose, though +0.11 V without the gate's silicon overlayer (Caraveo-Frescas et al., Applied Physics Letters, 2012).", "limits": "There is no silicon channel, gate metal or fixed charge, and the layer was put at the interface by hand. The potentials have no explicit long-range electrostatics. PET-MAD's energies favour large dipoles more than r²SCAN's do, so it probably exaggerates differences between layers. The slab's free faces can set its gap. The melt's height is fixed by an assumed volume for each oxide, which the added thickness mostly repeats.", "note": "This is one small glass. Its step scatters from glass to glass by 0.6 to 1.2 V, depending on the layer, so only the mean of many is a prediction. A state's shares are of its weight inside VASP's PAW spheres, and another division would give other shares.", "caution": "Some of these results are doubtful; see the notes after them.", "zero_of_the_shifts": "The blank only adds HfO₂ to HfO₂, which should shift nothing, yet its vacuum step lies 0.26 ± 0.05 V from that of the stack with no layer, for an unknown cause. So the zero of these shifts is unsure by about that much, and those from the blank were mostly more negative than the measured ones.", "threshold_shift_of_all_cells_V": {"mean": -0.451, "standard_error": 0.075, "cells": 128, "mean_from_the_stack_with_no_layer": -0.186}, "r2SCAN": {"vacuum_step_hafnia_less_silica_eV": -1.595, "slab_gap_eV": 4.288, "highest_filled_state_shares": {"O": 0.83, "Si": 0.0, "Hf": 0.02, "Gd": 0.1, "Dy": 0.05}, "lowest_empty_state_shares": {"O": 0.21, "Si": 0.02, "Hf": 0.53, "Gd": 0.03, "Dy": 0.22}, "threshold_shift_V": 0.006, "largest_force_left_eV_per_angstrom": 0.123, "dopants": {"Dy": {"effective_coordination_number": 4.37, "oxygen_bond_angstrom": 2.19, "share_of_its_oxygens_on_Si": 0.57, "share_of_its_oxygens_on_Hf": 0.33}, "Gd": {"effective_coordination_number": 4.26, "oxygen_bond_angstrom": 2.214, "share_of_its_oxygens_on_Si": 0.67, "share_of_its_oxygens_on_Hf": 0.11}}, "Si_O_Si_bridges": 41, "oxygens_on_one_Si": 14, "O_O_bonds": 0}, "structure_from_the_learned_potentials": {"cell_angstrom": [10.5, 10.5, 29.0], "elements": "O Si O O Si O O O O O O O Si Si O O Si Si O O Si O O O O O O Si Si O Si Si O Si Si Si O Si O O O Si Si O O O O O Si Si O O Si Si O O O O O O Si O O O O Si O O O O Si O O O O Hf O O Hf O O O O O O O Hf O O O O O O Hf O O O O Hf O O O Hf Hf O O Hf Hf O O O O O O O O Hf O Hf O Hf Hf O Hf O Hf O Hf O Hf Hf O Hf O O Hf O Hf Hf O O Hf O Hf O O Gd Gd O O Dy O O O Dy O O Dy Dy O O Dy O Dy", "tags": "11101010001001110000010010011111101100010101111100010010000101001011001012222211221111222121212211221211112221111112122212222121211121212221121111111111111111111111", "positions_angstrom": [[4.048, 4.212, 10.363], [0.646, 8.556, 10.944], [10.299, 1.737, 10.27], [10.174, 3.996, 5.099], [6.964, 2.81, 12.696], [6.128, 1.006, 5.577], [6.086, 1.462, 12.882], [4.032, 7.667, 8.2], [0.287, 7.834, 7.415], [8.171, 8.088, 7.764], [7.478, 3.181, 14.235], [9.475, 1.37, 5.49], [5.433, 10.312, 6.471], [3.754, 3.178, 9.14], [9.988, 8.76, 9.754], [8.867, 0.359, 12.032], [9.619, 8.668, 8.164], [2.504, 10.096, 6.733], [2.319, 4.42, 5.477], [2.261, 8.677, 5.93], [0.765, 8.012, 5.87], [6.982, 6.928, 9.844], [1.303, 0.606, 6.36], [10.314, 9.224, 5.26], [9.497, 9.502, 14.097], [5.412, 8.695, 6.154], [7.575, 3.194, 5.401], [3.9, 5.281, 14.507], [5.352, 8.047, 14.97], [4.946, 1.981, 9.415], [6.491, 6.99, 11.365], [8.856, 1.507, 10.906], [10.432, 4.161, 9.616], [4.936, 7.294, 6.896], [4.621, 4.796, 11.71], [0.884, 2.997, 10.276], [6.409, 2.52, 7.703], [6.594, 1.3, 8.764], [6.242, 6.45, 7.343], [2.227, 2.613, 9.397], [8.523, 5.543, 8.323], [10.144, 0.093, 13.062], [10.264, 0.127, 6.144], [7.746, 1.038, 9.788], [1.29, 3.336, 11.77], [4.836, 6.612, 14.214], [5.001, 6.349, 11.445], [6.762, 8.488, 11.917], [9.132, 2.937, 5.807], [0.816, 5.0, 5.731], [6.099, 10.469, 7.954], [2.063, 8.194, 10.229], [6.217, 2.586, 6.078], [9.75, 4.507, 8.196], [0.11, 7.376, 11.878], [9.269, 3.171, 7.411], [0.504, 5.069, 7.329], [4.152, 6.164, 6.02], [0.719, 6.55, 5.167], [4.363, 9.352, 10.316], [3.755, 4.588, 6.25], [3.597, 4.681, 12.978], [2.544, 9.824, 8.325], [3.454, 4.271, 7.814], [0.724, 9.885, 12.004], [7.463, 6.754, 8.336], [5.929, 4.012, 12.318], [8.164, 2.804, 11.618], [3.888, 0.28, 6.33], [4.923, 3.544, 5.752], [3.305, 8.735, 9.284], [9.679, 10.195, 7.607], [1.406, 4.138, 19.898], [2.762, 2.407, 21.881], [0.037, 2.399, 22.076], [4.167, 7.648, 22.371], [2.795, 0.65, 23.832], [8.046, 0.651, 23.832], [10.418, 4.107, 18.448], [3.178, 1.896, 14.367], [0.03, 5.895, 22.08], [8.04, 4.15, 23.847], [4.924, 9.347, 14.139], [3.928, 4.217, 20.216], [1.419, 0.646, 20.058], [4.054, 2.459, 18.237], [9.414, 4.146, 22.372], [2.791, 4.147, 23.842], [0.356, 0.644, 23.891], [3.752, 5.892, 18.23], [2.754, 5.893, 21.884], [6.587, 7.602, 19.948], [8.004, 5.893, 21.886], [7.707, 5.864, 19.687], [8.013, 2.409, 21.886], [0.037, 9.394, 22.072], [6.642, 0.786, 19.706], [7.006, 7.813, 14.96], [1.504, 2.398, 23.464], [8.043, 7.646, 23.837], [3.888, 7.642, 20.176], [5.602, 7.653, 23.901], [5.094, 7.659, 18.41], [10.438, 0.551, 18.512], [10.133, 7.811, 16.548], [9.167, 4.113, 20.212], [4.167, 4.15, 22.371], [6.755, 2.401, 23.468], [5.283, 9.398, 22.079], [6.281, 5.889, 18.112], [1.045, 9.389, 18.31], [1.356, 7.606, 20.022], [9.089, 7.589, 20.235], [1.044, 5.895, 18.053], [4.798, 7.838, 16.435], [0.352, 7.647, 23.896], [4.954, 4.312, 18.505], [5.606, 0.65, 23.894], [9.418, 7.644, 22.368], [5.6, 4.15, 23.9], [7.64, 9.342, 19.787], [4.172, 0.652, 22.367], [2.791, 7.646, 23.839], [6.75, 5.899, 23.471], [5.288, 2.402, 22.078], [7.892, 2.403, 19.808], [5.28, 5.901, 22.085], [2.507, 9.406, 19.783], [2.761, 9.397, 21.883], [2.441, 5.919, 19.765], [10.372, 7.628, 18.588], [1.012, 2.301, 18.242], [1.503, 9.394, 23.464], [9.07, 5.836, 18.25], [8.013, 9.397, 21.884], [2.524, 2.333, 19.739], [0.349, 4.145, 23.898], [9.424, 0.646, 22.366], [6.753, 9.398, 23.466], [6.402, 9.313, 18.103], [9.668, 0.513, 16.581], [1.499, 5.894, 23.468], [9.01, 9.292, 18.373], [5.151, 0.538, 18.346], [3.844, 9.476, 18.281], [2.387, 5.286, 15.033], [8.88, 7.665, 12.997], [5.127, 2.062, 14.949], [10.474, 1.489, 13.857], [3.933, 0.691, 20.202], [0.412, 5.988, 15.761], [10.438, 3.917, 16.22], [4.984, 4.335, 15.312], [6.036, 1.294, 16.713], [7.061, 5.497, 14.462], [8.853, 2.63, 18.062], [7.414, 6.124, 12.39], [5.254, 10.002, 12.115], [8.565, 9.164, 16.181], [6.589, 3.949, 19.668], [9.176, 0.7, 20.171], [9.105, 2.332, 15.75], [9.146, 6.05, 14.473], [1.649, 3.102, 13.81]]}, "structure_after_r2SCAN": {"cell_angstrom": [10.5, 10.5, 29.0], "elements": "O Si O O Si O O O O O O O Si Si O O Si Si O O Si O O O O O O Si Si O Si Si O Si Si Si O Si O O O Si Si O O O O O Si Si O O Si Si O O O O O O Si O O O O Si O O O O Si O O O O Hf O O Hf O O O O O O O Hf O O O O O O Hf O O O O Hf O O O Hf Hf O O Hf Hf O O O O O O O O Hf O Hf O Hf Hf O Hf O Hf O Hf O Hf Hf O Hf O O Hf O Hf Hf O O Hf O Hf O O Gd Gd O O Dy O O O Dy O O Dy Dy O O Dy O Dy", "tags": "11101010001001110000010010011111101100010101111100010010000101001011001012222211221111222121212211221211112221111112122212222121211121212221121111111111111111111111", "positions_angstrom": [[3.912, 4.126, 10.361], [0.676, 8.417, 10.881], [10.352, 1.633, 10.17], [10.174, 3.996, 5.099], [7.022, 2.702, 12.593], [6.128, 1.006, 5.577], [6.191, 1.322, 12.798], [4.032, 7.667, 8.2], [0.287, 7.834, 7.415], [8.171, 8.088, 7.764], [7.422, 3.114, 14.155], [9.475, 1.37, 5.49], [5.433, 10.312, 6.471], [3.728, 3.128, 9.097], [9.974, 8.706, 9.756], [8.92, 0.197, 11.898], [9.619, 8.668, 8.164], [2.504, 10.096, 6.733], [2.319, 4.42, 5.477], [2.261, 8.677, 5.93], [0.765, 8.012, 5.87], [6.957, 6.84, 9.844], [1.303, 0.606, 6.36], [10.314, 9.224, 5.26], [9.446, 9.376, 13.981], [5.412, 8.695, 6.154], [7.575, 3.194, 5.401], [3.958, 5.059, 14.534], [5.329, 7.855, 14.806], [4.948, 1.957, 9.396], [6.426, 6.852, 11.354], [8.928, 1.405, 10.837], [10.427, 4.103, 9.605], [4.936, 7.294, 6.896], [4.634, 4.624, 11.666], [0.899, 2.918, 10.203], [6.409, 2.52, 7.703], [6.594, 1.3, 8.764], [6.242, 6.45, 7.343], [2.207, 2.53, 9.284], [8.523, 5.543, 8.323], [10.16, -0.068, 12.964], [10.264, 0.127, 6.144], [7.756, 1.027, 9.761], [1.322, 3.218, 11.707], [4.916, 6.339, 14.142], [4.942, 6.203, 11.424], [6.726, 8.354, 11.884], [9.132, 2.937, 5.807], [0.816, 5.0, 5.731], [6.099, 10.469, 7.954], [2.066, 8.084, 10.137], [6.217, 2.586, 6.078], [9.75, 4.507, 8.196], [0.173, 7.189, 11.768], [9.269, 3.171, 7.411], [0.504, 5.069, 7.329], [4.152, 6.164, 6.02], [0.719, 6.55, 5.167], [4.332, 9.325, 10.298], [3.755, 4.588, 6.25], [3.776, 4.344, 13.039], [2.544, 9.824, 8.325], [3.454, 4.271, 7.814], [0.766, 9.711, 11.967], [7.463, 6.754, 8.336], [5.999, 3.809, 12.018], [8.327, 2.689, 11.645], [3.888, 0.28, 6.33], [4.923, 3.544, 5.752], [3.293, 8.709, 9.255], [9.679, 10.195, 7.607], [1.479, 3.921, 19.598], [2.824, 2.197, 21.544], [0.098, 2.189, 21.738], [4.228, 7.438, 22.034], [2.856, 0.44, 23.495], [8.108, 0.44, 23.495], [10.502, 3.886, 18.164], [3.226, 1.654, 14.172], [0.092, 5.685, 21.743], [8.102, 3.939, 23.509], [4.845, 9.12, 13.966], [4.005, 3.973, 19.833], [1.536, 0.446, 19.735], [4.172, 2.206, 17.852], [9.475, 3.936, 22.034], [2.852, 3.937, 23.504], [0.417, 0.434, 23.553], [3.818, 5.695, 17.93], [2.815, 5.683, 21.547], [6.659, 7.352, 19.645], [8.065, 5.683, 21.548], [7.77, 5.615, 19.349], [8.075, 2.199, 21.548], [0.098, 9.183, 21.735], [6.751, 0.535, 19.417], [6.982, 7.687, 14.86], [1.566, 2.188, 23.126], [8.105, 7.436, 23.499], [3.956, 7.424, 19.876], [5.663, 7.443, 23.564], [5.149, 7.433, 18.145], [10.536, 0.351, 18.236], [10.12, 7.634, 16.328], [9.216, 3.9, 19.903], [4.228, 3.94, 22.033], [6.817, 2.191, 23.131], [5.344, 9.188, 21.742], [6.357, 5.701, 17.753], [1.134, 9.176, 18.014], [1.445, 7.399, 19.724], [9.146, 7.35, 19.919], [1.099, 5.695, 17.793], [4.691, 7.651, 16.234], [0.413, 7.437, 23.559], [5.019, 4.113, 18.055], [5.668, 0.44, 23.556], [9.48, 7.434, 22.031], [5.661, 3.939, 23.562], [7.699, 9.085, 19.5], [4.234, 0.441, 22.03], [2.853, 7.436, 23.501], [6.812, 5.688, 23.134], [5.349, 2.192, 21.741], [7.961, 2.186, 19.495], [5.341, 5.691, 21.748], [2.577, 9.193, 19.472], [2.822, 9.187, 21.546], [2.51, 5.692, 19.453], [10.451, 7.439, 18.318], [1.121, 2.101, 17.939], [1.564, 9.184, 23.126], [9.139, 5.596, 17.937], [8.074, 9.187, 21.546], [2.639, 2.135, 19.4], [0.41, 3.935, 23.56], [9.485, 0.436, 22.028], [6.815, 9.188, 23.128], [6.508, 9.056, 17.795], [9.726, 0.324, 16.362], [1.561, 5.683, 23.13], [9.124, 9.122, 18.17], [5.266, 0.315, 18.081], [3.963, 9.28, 18.04], [2.416, 5.093, 14.937], [8.89, 7.522, 12.829], [5.163, 1.915, 14.845], [10.509, 1.33, 13.733], [4.037, 0.523, 19.892], [0.438, 5.82, 15.548], [10.504, 3.714, 15.951], [4.943, 4.152, 15.525], [6.248, 0.987, 16.461], [7.143, 5.397, 14.482], [8.961, 2.428, 17.786], [7.338, 5.973, 12.383], [5.283, 9.92, 12.048], [8.527, 9.026, 16.037], [6.659, 3.704, 19.213], [9.284, 0.55, 19.877], [9.129, 2.137, 15.53], [9.166, 5.912, 14.322], [1.688, 2.906, 13.734]]}, "notes_on_the_results": {"known_limit": "Where our DFT code holds a lanthanide's 4f shell in the core, it uses pslibrary's PAW files with an added f projector. That projector was set by agreement with VASP, so a repeat in VASP isn't wholly independent. "}, "run_times": ["melt and quench of 2 cells with the learned potential PET-MAD, 64 runs (164 atoms): 3,601 to 6,739 s each on 4 vCPUs (AMD EPYC).", "r²SCAN relaxation in VASP, 128 runs (164 atoms): 1,107 to 6,938 s each on 16 vCPUs (AMD EPYC, Intel Xeon).", "HSE06 single point in VASP, 4 runs (164 atoms): 1,391 to 2,169 s each on 16 vCPUs (AMD EPYC, Intel Xeon)."]}